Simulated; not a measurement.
{"formula": "Cu2ZnO4", "space_group": "I4_1/a", "property": "relaxed structure and formation energy", "method": {"name": "r²SCAN", "program": "dft", "known_error": "On oxides and halides in our tests, it missed measured formation enthalpies by 0.07 eV per atom and volumes by 1% on average. Its competing phases and elements may have used any of our builds. Put on one zero, their energies agreed within 0.13 meV per atom in nine of ten, but about one magnetic run in fifty ended in another state."}, "notes": ["A learned potential took the relaxation's first steps, and DFT finished it. No distortion of lower symmetry was looked for, except any that an order of spins or orbitals brings, so the crystal may be unstable against one.", "The hull is built from a list of measured and predicted phases of these elements, in the same method. Most of those were relaxed by a learned potential and then loosely by DFT, which in a few left the potential's cell as it was.", "In our tests the cohesive energies of 22 transition metals missed by 0.4 eV per atom on average, and a compound carries its elements' errors in proportion.", "The formation energy is relative to fcc Cu, hcp Zn and O₂ molecules.", "The gap of an oxide of Zn, Cd, In or tetravalent Sn in r²SCAN is often half the real one."], "structure": {"origin_choice": 2, "cell": {"a": 5.338, "c": 9.486}, "sites": [["Cu", "8c", 0, 0, 0], ["Zn", "4b", 0, 0.25, 0.625], ["O", "16f", 0.1661, 0.0462, 0.8327]], "relaxed_in": "r²SCAN", "before_relaxation": {"source": "a calculated one from the Materials Project", "space_group": "I4_1/a", "origin_choice": 2, "cell": {"a": 5.456, "c": 9.598}, "sites": [["Cu", "8c", 0, 0, 0], ["Zn", "4b", 0, 0.25, 0.625], ["O", "16f", 0.1697, 0.0468, 0.8274]]}}, "values": {"formation_energy_eV_per_atom": -0.86, "energy_above_hull_meV_per_atom": 71, "cohesive_energy_eV_per_atom": 3.81, "band_gap_eV": 0.9, "gap_is_direct": false, "least_direct_gap_eV": 0.94, "density_g_per_cm3": 6.3, "volume_Å3_per_atom": 9.65, "magnetic_order": "none", "dimensions_of_bonding": 3, "is_polar": false, "nearest_neighbours_Å": {"Cu–O": 1.82, "Zn–O": 2.13}, "neighbours": {"Cu": "4 O (2 at 1.82 and 2 at 1.83 Å) and 2 Cu at 2.67 Å [CuO₄ square, angles 85 to 95°]", "Zn": "8 O (4 at 2.13 and 4 at 2.42 Å)", "O": "2 Cu at 1.82 and 1.83 Å (112° apart) and 2 Zn at 2.13 and 2.42 Å"}, "shortest_distances_of_other_pairs_Å": {"Cu–Zn": 3.21, "Zn–Zn": 3.57}, "lowest_mixture_of_other_formulas": [{"formula": "Cu3O4", "space_group": "P2_1/c", "share_of_atoms": 0.667, "formation_energy_eV_per_atom": -0.668, "structure_is_by_analogy": true}, {"formula": "ZnO", "space_group": "P6_3mc", "share_of_atoms": 0.286, "formation_energy_eV_per_atom": -1.636, "structure_is_from": "the Materials Project"}, {"formula": "O2", "space_group": "C2/m", "share_of_atoms": 0.048, "formation_energy_eV_per_atom": -0.028, "structure_is_from": "the Materials Project"}], "energy_above_that_mixture_meV_per_atom": 55}, "notes_on_the_results": {"notes": ["Through its 4 O, Cu shares edges with 2 Zn, and corners with 4 Cu (Cu–O–Cu 112°) and 4 Zn. Through its 8 O, Zn shares edges with 4 Cu and 4 Zn, and corners with 8 Cu.", "The crystal lies 71 meV per atom above another structure of this formula, one from the Materials Project in space group Fd-3m. That structure has a formation energy of −0.931 eV per atom and 10.1 Å³ per atom, and is listed with 14 atoms in its primitive cell. On its own mesh of k-points, that structure's gap is 0.3 eV in r²SCAN (a full calculation may find another magnetic order, and a gap that differs by about 1 eV).", "No lower state came from starting with parallel or opposed spins.", "The band gap is indirect, from a point near k = (0.24, 0.31, 1) to a point near k = (0, 0, 0.25). The least direct gap lies at Γ. Here k is in the reciprocal axes of the conventional cell."]}, "run_times": {"relaxation_and_ground_state": ["The learned potential PET-MAD, first guess at the structure, which DFT may not use (14 atoms): 12 s on 4 vCPUs (AMD EPYC).", "r²SCAN single point, 4 runs (14 atoms): from 8 s (5×5×5 k-mesh, light settings) to 15 s (288 k-points) on 4 vCPUs, summing to 46 s.", "r²SCAN single point (14 atoms, 5×5×5 k-mesh, spin-polarised, light settings): 8 s on 16 vCPUs (AMD EPYC).", "r²SCAN relaxation (14 atoms, 128 k-points, 5 steps): 9 s on 16 vCPUs (AMD EPYC).", "r²SCAN single point with band energies (14 atoms, 6×6×6 k-mesh, bands at 128 k-points): 8 s on 16 vCPUs (AMD EPYC).", "r²SCAN single point with band energies (14 atoms, 6×6×6 k-mesh, bands at 24 k-points): 13 s on 4 vCPUs (AMD EPYC).", "Together these used 11 vCPU-minutes."]}}